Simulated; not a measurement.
{"formula": "C17H18O4", "space_group": "Cc", "property": "orbital make-up of the electronic states", "method": {"name": "r²SCAN+rVV10, with Löwdin's projections of the states", "program": "our DFT code", "known_error": "In our tests on 61 crystals, our DFT code and VASP agreed within 0.05 eV on a centre and 1 point on a share nine times in ten, but another choice of orbitals often changes a share by 10 to 60% of itself, and typically moves a centre by 0.1 eV, or by 0.3 for an early metal's d and 0.7 for a metal's p."}, "notes": ["Our DFT code projects the states on free atoms' orbitals, made orthogonal by Löwdin's method, and our own script averages over energy, so counts and shares are approximate.", "A shell's centre is the mean energy of the middle 80% of its filled states, over all its element's atoms, and its marks are the means around their 10% and 90% points. Its count includes its share of the bonds, so a formally empty shell has one too.", "What a shell has below the lowest energy that is counted, as in the 2s bands of N, O and F, is left out, so its count can be short.", "Energies are from the valence-band top, and states are counted down to −12 eV. A shell may have gaps between its marks, so its centre is a mean and needn't be a level. Weight in a distant band can pull a mark far out, and the centre too.", "The shares of the highest filled and the lowest empty state are means over any states that are degenerate with them. Those within 0.3 eV can differ, since a flatter band nearby can outweigh that state.", "The rest of the states lies in shells that aren't named, such as most elements' outer s, or in no orbital, as between the atoms.", "The remaining notes are on the crystal's structure and ground state.", "In a crystal of molecules, the gap in r²SCAN+rVV10 was typically 35 to 45% narrower than by G₀W₀ in our tests."], "values": {"filled_shells": {"C 2p": {"electrons_per_atom": 2.8, "centre_eV": -5.57, "lower_mark_eV": -9.7, "upper_mark_eV": -1.5}, "H 1s": {"electrons_per_atom": 0.6, "centre_eV": -6.15, "lower_mark_eV": -10.0, "upper_mark_eV": -3.5}, "O 2p": {"electrons_per_atom": 4.3, "centre_eV": -5.42, "lower_mark_eV": -9.2, "upper_mark_eV": -2.0}}, "shares_within_0.3_eV_of_the_valence_band_top_percent": {"C 2p": 79, "O 2p": 18, "H 1s": 2, "the rest": 1}, "shares_within_0.3_eV_of_the_conduction_band_bottom_percent": {"C 2p": 89, "O 2p": 4, "H 1s": 2, "the rest": 5}, "shares_of_the_highest_filled_state_percent": {"C 2p": 84, "O 2p": 13, "H 1s": 2, "the rest": 1}, "shares_of_the_lowest_empty_state_percent": {"C 2p": 90, "O 2p": 3, "H 1s": 1, "the rest": 6}}, "structure": {"cell": {"a": 21.327, "b": 7.609, "c": 8.882, "beta": 97.8}, "sites": [["C", "4a", 0, 0.0194, 0], ["C", "4a", 0.0077, 0.1519, 0.5742], ["C", "4a", 0.0142, 0.4999, 0.6848], ["C", "4a", 0.0436, 0.1447, 0.9881], ["C", "4a", 0.0641, 0.2495, 0.5839], ["C", "4a", 0.0674, 0.4193, 0.6393], ["C", "4a", 0.1086, 0.158, 0.0652], ["C", "4a", 0.1261, 0.1127, 0.217], ["C", "4a", 0.1546, 0.2301, -0.0159], ["C", "4a", 0.1881, 0.1368, 0.2866], ["C", "4a", 0.2166, 0.2503, 0.051], ["C", "4a", 0.2338, 0.204, 0.2047], ["C", "4a", 0.2476, 0.3684, 0.8258], ["C", "4a", 0.3146, 0.1958, 0.4177], ["C", "4a", 0.4024, 0.1468, 0.7638], ["C", "4a", 0.4546, 0.2676, 0.1212], ["C", "4a", 0.4577, 0.0926, 0.1728], ["H", "4a", 0.0171, 0.3663, 0.2262], ["H", "4a", 0.0293, 0.253, 0.9112], ["H", "4a", 0.0911, 0.0599, 0.2825], ["H", "4a", 0.1049, 0.1908, 0.5438], ["H", "4a", 0.1109, 0.4938, 0.6441], ["H", "4a", 0.1405, 0.2675, 0.8668], ["H", "4a", 0.2005, 0.1024, 0.4052], ["H", "4a", 0.2113, 0.4708, 0.8172], ["H", "4a", 0.2301, 0.257, 0.7538], ["H", "4a", 0.2905, 0.4216, 0.7899], ["H", "4a", 0.2902, 0.2813, 0.49], ["H", "4a", 0.3062, 0.058, 0.4437], ["H", "4a", 0.3652, 0.2223, 0.4371], ["H", "4a", 0.3547, 0.1718, 0.7889], ["H", "4a", 0.3656, 0.2854, 0.1388], ["H", "4a", 0.4151, 0.2433, 0.6818], ["H", "4a", 0.4358, 0.1562, 0.868], ["H", "4a", 0.4529, 0.4569, 0.4396], ["O", "4a", 0.2643, 0.3143, -0.0206], ["O", "4a", 0.2952, 0.234, 0.2615], ["O", "4a", 0.3996, 0.3589, 0.1107], ["O", "4a", 0.4016, 0.027, 0.2043]], "relaxed_in": "r²SCAN+rVV10", "starting_structure": "a measured one from the Crystallography Open Database"}, "ground_state": {"method": "r²SCAN+rVV10", "program": "our DFT code", "energy_above_hull_meV_per_atom": 226, "magnetic_order": "none"}, "notes_on_the_results": {"notes": ["The remaining notes are on the crystal's structure and ground state.", "Its volume ends 7% smaller than in the measured structure from which it began. The calculation leaves out thermal and zero-point expansion."]}, "run_times": {"this_property": ["Our DFT code, r²SCAN+rVV10 single point with density of states (78 atoms, 48 k-points, 448-point k-mesh for the density of states): 12 min on 16 vCPUs (Intel Xeon)."]}}